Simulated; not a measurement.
{"formula": "CoNi4Pt7", "space_group": "P-1", "property": "electric field gradients and quadrupole couplings", "method": {"name": "r²SCAN", "program": "our DFT code", "known_error": "These runs use our DFT code's usual PAW data, as the ground state did."}, "notes": ["The gradients are for atoms at rest. Vzz is the tensor's principal value of largest size. A coupling is the size of eQVzz/h, for the isotope's tabulated quadrupole moment Q (Stone, IAEA, INDC(NDS)-0833, 2021). A site's number counts its element's sites in the structure's order.", "Spin–orbit coupling is left out, which can move the gradients at and beside Pt. In our tests it moved some heavy elements' by next to nothing, and Bi's in Bi₂Se₃ by over half.", "The gradients are those of the magnetic state, whose order, uneven filling of the orbitals or slight distortion can give a site a gradient or an asymmetry that the structure's symmetry forbids. Where it makes a site's atoms differ, the largest is given. An NQR line leaves out the hyperfine field of that order, which would split it.", "The remaining notes are on the crystal's structure and ground state.", "r²SCAN puts the magnetic metals Cr, Fe and Co too low in energy beside many of their compounds, so one that has been made can seem unstable, most of all where that element is among its competing phases.", "r²SCAN can give a metal moments that are too large, or that the real one lacks, and can choose the wrong order."], "caution": "Some of these results are doubtful; see the notes after them.", "structure": {"cell": {"a": 4.676, "b": 5.344, "c": 7.074, "alpha": 78, "beta": 71.4, "gamma": 89.35}, "sites": [["Co", "1a", 0, 0, 0], ["Ni", "2i", 0.1684, 0.4157, 0.3351], ["Ni", "2i", 0.336, 0.8357, 0.6667], ["Pt", "1c", 0, 0.5, 0], ["Pt", "2i", 0.1659, 0.9165, 0.3405], ["Pt", "2i", 0.3232, 0.3342, 0.6631], ["Pt", "2i", 0.4931, 0.7506, 0.998]], "relaxed_in": "r²SCAN", "starting_structure": "a calculated one from the Alexandria database"}, "values": {"sites": {"Co": {"Vzz_1e21_V_per_m2": 2.95, "asymmetry": 0.69, "isotope": "59Co", "quadrupole_coupling_size_MHz": 29.9, "highest_NQR_line_MHz": 6.1}, "Ni1": {"Vzz_1e21_V_per_m2": 2.26, "asymmetry": 0.73, "isotope": "61Ni", "quadrupole_coupling_size_MHz": 8.86, "highest_NQR_line_MHz": 4.81}, "Ni2": {"Vzz_1e21_V_per_m2": -2.61, "asymmetry": 0.35, "isotope": "61Ni", "quadrupole_coupling_size_MHz": 10.2, "highest_NQR_line_MHz": 5.22}, "Pt1": {"Vzz_1e21_V_per_m2": 5.72, "asymmetry": 0.76, "Vzz_axis": "at 33° to its shortest bond (to Co)"}, "Pt2": {"Vzz_1e21_V_per_m2": -5.76, "asymmetry": 0.52, "Vzz_axis": "at 35° to its shortest bond (to Pt)"}, "Pt3": {"Vzz_1e21_V_per_m2": -2.99, "asymmetry": 0.6, "Vzz_axis": "at 69° to its shortest bond (to Ni)"}, "Pt4": {"Vzz_1e21_V_per_m2": -3.11, "asymmetry": 0.71, "Vzz_axis": "towards a neighbouring Pt"}}}, "ground_state": {"method": "r²SCAN", "program": "our DFT code", "energy_above_hull_meV_per_atom": 45, "magnetic_order": "ferromagnetic"}, "notes_on_the_results": {"notes": ["At Pt4, a coarser mesh of k-points changes the gradient by 11%.", "By Löwdin's projections in our DFT code, Pt1's d orbitals hold 9.01 electrons, and dxy + dx²−y² − (dxz + dyz)/2 − dz² is −0.07, with z along the axis of Vzz; Pt2's d orbitals hold 9.00 electrons, and dxy + dx²−y² − (dxz + dyz)/2 − dz² is +0.05, with z along the axis of Vzz; Pt4's d orbitals hold 9.00 electrons, and dxy + dx²−y² − (dxz + dyz)/2 − dz² is +0.04, with z along the axis of Vzz. These counts move charge from anions to cations, so they compare only between sites with like neighbours, and to about 0.03 electron. A positive imbalance makes Vzz more positive, but uneven p orbitals, which aren't counted, often outweigh it.", "The gradient at Pt1, Pt2, Pt3 and Pt4 is what is left of large parts that cancel.", "The gradient at Ni1 and Ni2 is less sure than the known error says. In our repeats of gradients over 0.3 × 10²¹ V/m² that passed our other checks, our DFT code's and VASP's sizes differed by over a quarter at 17 of 48 sites of Ni, against 4% of the sites of most other elements.", "At Co, Ni1 and Ni2, a coarser mesh of k-points may change the gradient by up to a quarter, or by 0.04 × 10²¹ V/m² where it is small.", "We haven't compared a gradient at Pt1, Pt2, Pt3 and Pt4 with measurement, so the known error doesn't cover it."]}, "run_times": {"this_property": ["Our DFT code, r²SCAN single point with electric field gradients, 3 runs (12 atoms, 1,152 k-points, spin-polarised): 5.6 to 10 min each on 16 vCPUs (Intel Xeon), summing to 21 min.", "Our DFT code, r²SCAN search for the lowest filling of the orbitals with electric field gradients (12 atoms, 1,152 k-points, spin-polarised): 19 min on 16 vCPUs (Intel Xeon).", "Our DFT code, r²SCAN single point with electric field gradients on a coarser k-mesh as a check (12 atoms, 540 k-points, spin-polarised): 5.9 min on 16 vCPUs (Intel Xeon).", "Our DFT code, r²SCAN single point (12 atoms, 540 k-points, spin-polarised): 7.5 min on 16 vCPUs (Intel Xeon).", "Together these used 14 vCPU-hours."]}}